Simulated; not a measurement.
{"formula": "Fe4Co", "space_group": "C2/m", "property": "magnetic ground state among collinear orders", "method": {"name": "r²SCAN", "program": "dft", "known_error": "On metals of V to Ni other than oxides and halides in our tests, it told rightly whether a magnet has a net moment or is an antiferromagnet in 82 of 96, made strong magnets' net moments 14% too large on average, and gave moments to 13 of 22 that have no magnetic order. Its competing phases and elements may have used one too. Put on one zero, their energies agreed within 0.13 meV per atom in nine of ten, but about one magnetic run in fifty ended in another state."}, "notes": ["The moments are spins alone, and a site's is that within a sphere whose radius is about 0.4 of its atom's shortest bond.", "A label such as Fe1 counts that element's sites, in the structure's order.", "Moments that are too large can reverse the polarisation's sign, as they do in iron.", "r²SCAN puts the magnetic metals Cr, Fe and Co too low in energy beside many of their compounds, so one that has been made can seem unstable, most of all where that element is among its competing phases.", "In our tests r²SCAN made most magnetic metals' net moments too large, a few by over half. A weak moment can be several times too large, and even a large one may not be real."], "caution": "Some of these results are doubtful; see the notes after them.", "structure": {"cell": {"a": 11.688, "b": 4.023, "c": 2.474, "beta": 97.94}, "sites": [["Fe", "4i", 0.1997, 0, 0.8061], ["Fe", "4i", 0.401, 0, 0.6117], ["Co", "2a", 0, 0, 0]], "relaxed_in": "r²SCAN", "starting_structure": "a calculated one from the Alexandria database"}, "values": {"magnetic_order": "ferromagnetic", "kind_of_order_is_decided_in_this_method": true, "net_moment_μB_per_formula_unit": 12.43, "magnetisation_T": 2.52, "site_moments_μB": {"Fe1": 2.77, "Fe2": 2.81, "Co": 1.99}, "spin_polarisation_at_fermi_level_percent": -41, "list_of_orders": [{"order": "parallel spins", "energy_meV_per_magnetic_atom": 0}, {"order": "spins opposed in none of the Co–Fe1 pairs at 2.44 Å, none of the Co–Fe2 pairs at 2.45 Å, none of the Fe2–Fe2 pairs at 2.45 Å and all of the Fe1–Fe1 pairs at 2.46 Å", "energy_meV_per_magnetic_atom": 174}, {"order": "spins opposed in none of the Co–Fe1 pairs at 2.44 Å, half of the Co–Fe2 pairs at 2.45 Å, none of the Fe2–Fe2 pairs at 2.45 Å and half of the Fe1–Fe1 pairs at 2.46 Å", "energy_meV_per_magnetic_atom": 221}, {"order": "spins opposed in all of the Co–Fe1 pairs at 2.44 Å, none of the Co–Fe2 pairs at 2.45 Å, none of the Fe2–Fe2 pairs at 2.45 Å and none of the Fe1–Fe1 pairs at 2.46 Å", "energy_meV_per_magnetic_atom": 311}]}, "ground_state": {"method": "r²SCAN", "program": "dft", "energy_above_hull_meV_per_atom": 26}, "notes_on_the_results": {"notes": ["By their coarse meshes of k-points, the list's energies can be several meV off.", "The polarisation is averaged over about 0.1 eV, and is negative since it favours the minority spin.", "The crystal lies 26 meV per atom above another structure of this formula, one from Alexandria in space group I4/mmm.", "This is the lowest state found from 27 collinear starts. The list's distances and energies, per Fe or Co atom, are from rougher runs with fewer k-points, on the structure relaxed from parallel spins. With the two compared states relaxed and with the full k-points, the best other state lies 165 meV per Fe or Co atom higher. The list leaves out further states, from +244 up."]}}